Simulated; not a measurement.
{"material": "amorphous Al₀.₆Sc₀.₄O₁.₅ on GaSb", "family": "amorphous insulators on silicon, germanium and other cubic channels", "design": {"channel": "GaSb", "host": "Al", "guest": "Sc", "share": 0.4, "nitrogen": 0}, "what": "one periodic stack of amorphous Al₀.₆Sc₀.₄O₁.₅ and GaSb(001), with two interfaces", "formula": "Al42Ga48Sc28O117Sb40", "method": "A stack is periodic, with two abrupt interfaces on GaSb(001), and has no native oxide, interlayer, hydrogen or fixed charge. Both of the channel's faces end in Ga. The insulator has just enough extra anions to take the electrons of the faces' cut bonds. The insulator was melted and quenched between the faces by the learned potential PET-MAD, with every mass set to 25 u, under restraints that keep the channel whole, its back bonds free of anions, the anions apart and the film unpolarised. Then r²SCAN relaxed it for up to about eight steps at one k-point, with the channel's inner planes held, and lined up the two sides by the potentials at their atoms. The insulator's edges are medians over 6 cells of the glass alone, which PET-MAD quenched and r²SCAN relaxed. They are from PBE0 with 1/ε∞ of exact exchange, in one snapshot of PET-MAD's zero-point and 300 K vibrations. The channel's edges are HSE06's at r²SCAN's lattice, with the valence edge raised as spin–orbit coupling raises r²SCAN's. The code is our DFT code, but for the channel's lattice and spin–orbit shift and the glass's ε∞, which are VASP's.", "check_against_measurements": {"summary": "This method failed its check, against internal photoemission from one group on 12 channels and photoemission from seven groups on silicon. Between channels, a change in the insulator's conduction edge over the channel's valence edge was 0.68 eV off (root mean square), where 0.5 was allowed and predicting no change gives 0.70. A change of insulator was 0.69 eV off for electrons, against 0.64, and 0.87 for holes, against 0.92. Without silica, both were about twice as far off as predicting no change. Against internal photoemission, the conduction edges of insulators other than silica lay 0.5 eV too low on silicon, on average, and 0.5 eV too high on germanium. Barriers for holes were 0.7 eV too high on average, and Al₂O₃'s and HfO₂'s on silicon 0.9 to 2.3 eV too high. Nine of the alloy channels weren't compared, SiGe among them. The channel's gap, which the barrier for electrons subtracts, is unchecked, as are the density, the permittivity and the bonds.", "properties": {}}, "caveats": ["The potential feels no long-range field, and it sets where the ions near the interface end up, and so the interface's dipole. Melting eight pairs again in r²SCAN moved their mean barriers by up to 0.7 eV, and the standard errors leave that out.", "A stack has a gap if r²SCAN gives it over 0.3 eV at its one k-point. The others are averaged in, and the mean is unsound if they are the majority.", "By our own rule, a cell is partly crystallised if its cations' strongest Bragg peak is over half a perfect crystal's. Glassy ones have 0.15 to 0.4 of it, and some lie between.", "The hybrid's gaps of these glasses can miss those of real films by about 2 eV either way. Silica's is 9.9 eV against a measured 8.9 (Afanas'ev and Stesmans, 2000)."], "against_photoemission": "This very pair wasn't compared. In the check's Al₂O₃ on GaSb, the insulator's conduction edge over the channel's valence edge is within 0.1 eV of one group's measured value, and the barrier for holes is 1.14 eV above what follows from that group's gap of the insulator. This design may miss by another amount.", "this_stack": {"electron_barrier_ev": 2.747, "hole_barrier_ev": 3.25, "r2scan_gap_at_one_k_point_ev": 1.074}, "mean_of_all_stacks": {"electron_barrier_ev": 2.266, "hole_barrier_ev": 3.733, "percent_with_a_gap": 100.0}, "partly_crystallised": false, "strongest_bragg_peak_of_the_cations": 0.139, "mean_atom_of_the_channel_faces": {"bonds_to_insulator_anions": 1.875, "bonds_to_insulator_cations": 0.312, "bonds_along_the_face": 0.0, "share_with_under_four_bonds": 0.125}, "largest_force_left_ev_angstrom": 0.077, "quench_ps": 13.8, "structure_from_learned_potential": {"lattice_angstrom": [[12.272, 0.0, 0.0], [0.0, 12.272, 0.0], [0.0, 0.0, 33.124]], "sites_fractional": [["Ga", 0.0282, 0.0316, 0.4634], ["Ga", 0.2276, 0.2358, 0.4575], ["Ga", 0.9556, 0.4758, 0.4732], ["Ga", 0.3014, 0.7901, 0.4727], ["Ga", 0.4909, 0.9938, 0.4601], ["Ga", 0.7828, 0.2647, 0.4631], ["Ga", 0.5237, 0.507, 0.4634], ["Ga", 0.7129, 0.7198, 0.4639], ["Sb", 0.1143, 0.3868, 0.4207], ["Sb", 0.3751, 0.1286, 0.4151], ["Sb", 0.1414, 0.8793, 0.4224], ["Sb", 0.3789, 0.629, 0.4227], ["Sb", 0.636, 0.3733, 0.4172], ["Sb", 0.884, 0.1258, 0.4157], ["Sb", 0.6258, 0.8738, 0.4166], ["Sb", 0.8713, 0.6233, 0.4215], ["Ga", 0.0044, 0.2555, 0.3708], ["Ga", 0.2516, 0.9994, 0.3702], ["Ga", 0.0057, 0.7525, 0.3747], ["Ga", 0.2487, 0.5037, 0.3737], ["Ga", 0.5049, 0.2538, 0.3709], ["Ga", 0.7531, 0.0015, 0.3711], ["Ga", 0.498, 0.7493, 0.3712], ["Ga", 0.7525, 0.5024, 0.3706], ["Sb", 0.125, 0.125, 0.3242], ["Sb", 0.375, 0.375, 0.3242], ["Sb", 0.125, 0.625, 0.3242], ["Sb", 0.375, 0.875, 0.3242], ["Sb", 0.625, 0.125, 0.3242], ["Sb", 0.875, 0.375, 0.3242], ["Sb", 0.625, 0.625, 0.3242], ["Sb", 0.875, 0.875, 0.3242], ["Ga", 0.0, 0.0, 0.2779], ["Ga", 0.25, 0.25, 0.2779], ["Ga", 0.0, 0.5, 0.2779], ["Ga", 0.25, 0.75, 0.2779], ["Ga", 0.5, 0.0, 0.2779], ["Ga", 0.75, 0.25, 0.2779], ["Ga", 0.5, 0.5, 0.2779], ["Ga", 0.75, 0.75, 0.2779], ["Sb", 0.125, 0.375, 0.2316], ["Sb", 0.375, 0.125, 0.2316], ["Sb", 0.125, 0.875, 0.2316], ["Sb", 0.375, 0.625, 0.2316], ["Sb", 0.625, 0.375, 0.2316], ["Sb", 0.875, 0.125, 0.2316], ["Sb", 0.625, 0.875, 0.2316], ["Sb", 0.875, 0.625, 0.2316], ["Ga", 0.0, 0.25, 0.1852], ["Ga", 0.25, 0.0, 0.1852], ["Ga", 0.0, 0.75, 0.1852], ["Ga", 0.25, 0.5, 0.1852], ["Ga", 0.5, 0.25, 0.1852], ["Ga", 0.75, 0.0, 0.1852], ["Ga", 0.5, 0.75, 0.1852], ["Ga", 0.75, 0.5, 0.1852], ["Sb", 0.125, 0.125, 0.1389], ["Sb", 0.375, 0.375, 0.1389], ["Sb", 0.125, 0.625, 0.1389], ["Sb", 0.375, 0.875, 0.1389], ["Sb", 0.625, 0.125, 0.1389], ["Sb", 0.875, 0.375, 0.1389], ["Sb", 0.625, 0.625, 0.1389], ["Sb", 0.875, 0.875, 0.1389], ["Ga", 0.9992, 0.9999, 0.0916], ["Ga", 0.2509, 0.2494, 0.0943], ["Ga", 0.9942, 0.5098, 0.0914], ["Ga", 0.2517, 0.7431, 0.0905], ["Ga", 0.5068, 0.9965, 0.0903], ["Ga", 0.7605, 0.2411, 0.0938], ["Ga", 0.4985, 0.5016, 0.0911], ["Ga", 0.7492, 0.7507, 0.0887], ["Sb", 0.1295, 0.3815, 0.05], ["Sb", 0.384, 0.1389, 0.0474], ["Sb", 0.1124, 0.8616, 0.0473], ["Sb", 0.3786, 0.6188, 0.0379], ["Sb", 0.6388, 0.3742, 0.0505], ["Sb", 0.8854, 0.1305, 0.0429], ["Sb", 0.6292, 0.8749, 0.039], ["Sb", 0.8757, 0.6297, 0.0387], ["Ga", 0.9965, 0.2881, 0.0006], ["Ga", 0.2781, 0.9695, 0.0227], ["Ga", 0.9898, 0.7617, 0.9874], ["Ga", 0.2733, 0.4545, 0.9976], ["Ga", 0.5524, 0.2268, 0.0049], ["Ga", 0.7449, 0.0253, 0.9952], ["Ga", 0.4648, 0.7845, 0.9935], ["Ga", 0.774, 0.4669, 0.9992], ["O", 0.6405, 0.626, 0.8891], ["Al", 0.3623, 0.0242, 0.7668], ["O", 0.0667, 0.712, 0.9438], ["O", 0.1727, 0.5078, 0.9015], ["O", 0.0332, 0.0969, 0.6694], ["O", 0.0521, 0.2925, 0.9489], ["O", 0.2677, 0.469, 0.5587], ["Al", 0.843, 0.626, 0.7389], ["O", 0.4695, 0.5814, 0.7483], ["Sc", 0.0302, 0.5959, 0.8983], ["Sc", 0.9143, 0.3709, 0.5562], ["O", 0.1277, 0.0375, 0.5635], ["Al", 0.5472, 0.1118, 0.9327], ["Al", 0.0812, 0.237, 0.7837], ["O", 0.5583, 0.7422, 0.8004], ["Al", 0.5013, 0.8833, 0.7175], ["Al", 0.6446, 0.3367, 0.5961], ["O", 0.3811, 0.6307, 0.8866], ["Sc", 0.3023, 0.1797, 0.8443], ["Al", 0.6032, 0.167, 0.5279], ["O", 0.3894, 0.992, 0.5766], ["O", 0.8535, 0.6127, 0.9085], ["Al", 0.6989, 0.7282, 0.8], ["Al", 0.8881, 0.3734, 0.7406], ["O", 0.9352, 0.5164, 0.7317], ["Al", 0.5028, 0.8669, 0.817], ["O", 0.1842, 0.7878, 0.6988], ["O", 0.6102, 0.3112, 0.6502], ["O", 0.8319, 0.0041, 0.8726], ["O", 0.6122, 0.1011, 0.9832], ["O", 0.1442, 0.6138, 0.593], ["Al", 0.4986, 0.611, 0.6955], ["O", 0.6928, 0.667, 0.571], ["O", 0.6123, 0.3716, 0.8019], ["O", 0.3944, 0.1339, 0.9216], ["O", 0.6991, 0.4678, 0.9494], ["Al", 0.7813, 0.1244, 0.9012], ["O", 0.5434, 0.6447, 0.6415], ["O", 0.5924, 0.4984, 0.6981], ["O", 0.0974, 0.3879, 0.8009], ["Al", 0.9073, 0.8674, 0.7548], ["O", 0.7827, 0.4818, 0.6508], ["O", 0.1326, 0.8848, 0.8465], ["O", 0.3385, 0.0839, 0.7199], ["Al", 0.8595, 0.8882, 0.8458], ["Al", 0.367, 0.0446, 0.6716], ["O", 0.9459, 0.723, 0.7484], ["Sc", 0.4704, 0.7939, 0.6254], ["Sc", 0.3143, 0.237, 0.7483], ["O", 0.8061, 0.0413, 0.9456], ["Al", 0.471, 0.5239, 0.62], ["Sc", 0.3788, 0.3525, 0.5499], ["O", 0.242, 0.7606, 0.5231], ["Sc", 0.944, 0.4983, 0.6626], ["Al", 0.5147, 0.5636, 0.8809], ["O", 0.6238, 0.9557, 0.7219], ["O", 0.7629, 0.7759, 0.8441], ["Sc", 0.5814, 0.5645, 0.5458], ["Sc", 0.414, 0.6471, 0.7974], ["Sc", 0.173, 0.7301, 0.6422], ["O", 0.2673, 0.5589, 0.817], ["Al", 0.6904, 0.4064, 0.6802], ["Al", 0.8583, 0.8286, 0.6201], ["Al", 0.3977, 0.7748, 0.8917], ["O", 0.0365, 0.9954, 0.9076], ["Al", 0.4685, 0.938, 0.54], ["O", 0.9172, 0.1842, 0.8936], ["O", 0.4435, 0.9059, 0.7654], ["O", 0.978, 0.951, 0.5065], ["Al", 0.2612, 0.9051, 0.8283], ["Al", 0.1598, 0.8634, 0.7434], ["O", 0.9463, 0.8664, 0.8064], ["O", 0.6351, 0.1102, 0.8893], ["O", 0.4967, 0.5383, 0.8289], ["Sc", 0.901, 0.3243, 0.9205], ["O", 0.4217, 0.3847, 0.6142], ["O", 0.1259, 0.1367, 0.4819], ["Al", 0.872, 0.1529, 0.7976], ["O", 0.2418, 0.9471, 0.7767], ["O", 0.863, 0.4082, 0.8024], ["O", 0.9813, 0.4688, 0.6036], ["O", 0.2924, 0.2205, 0.5783], ["Sc", 0.1556, 0.3429, 0.9048], ["Al", 0.6951, 0.9646, 0.768], ["O", 0.7516, 0.8274, 0.766], ["O", 0.5427, 0.2671, 0.9489], ["O", 0.2971, 0.8704, 0.9091], ["O", 0.342, 0.3689, 0.7839], ["O", 0.3566, 0.8843, 0.9918], ["O", 0.9914, 0.7648, 0.5402], ["Al", 0.3754, 0.9956, 0.9059], ["O", 0.1509, 0.2615, 0.7333], ["O", 0.7768, 0.3247, 0.5783], ["O", 0.0033, 0.1447, 0.8214], ["O", 0.9594, 0.9141, 0.6404], ["O", 0.6059, 0.4769, 0.5965], ["O", 0.6179, 0.6176, 0.4861], ["O", 0.8862, 0.6856, 0.6158], ["O", 0.4436, 0.6014, 0.5737], ["O", 0.712, 0.1815, 0.4986], ["Sc", 0.056, 0.7457, 0.8202], ["Al", 0.4586, 0.2912, 0.6528], ["O", 0.7377, 0.4107, 0.8756], ["Sc", 0.6185, 0.4918, 0.7591], ["Sc", 0.2864, 0.6376, 0.5643], ["Sc", 0.0915, 0.6373, 0.7271], ["O", 0.2124, 0.1819, 0.7963], ["Al", 0.7432, 0.3555, 0.8252], ["O", 0.3386, 0.0125, 0.853], ["Al", 0.6438, 0.3511, 0.9212], ["Sc", 0.5911, 0.1384, 0.8316], ["O", 0.4201, 0.1397, 0.7899], ["O", 0.4321, 0.1504, 0.6425], ["O", 0.9978, 0.5928, 0.8347], ["Al", 0.5838, 0.8532, 0.9176], ["Al", 0.0341, 0.1156, 0.8748], ["Sc", 0.1045, 0.0013, 0.6209], ["O", 0.992, 0.4139, 0.8806], ["O", 0.5214, 0.4264, 0.8989], ["Al", 0.8876, 0.8557, 0.5262], ["O", 0.3267, 0.7378, 0.6165], ["O", 0.7592, 0.8053, 0.5076], ["Sc", 0.1209, 0.8706, 0.5439], ["O", 0.0663, 0.3005, 0.5651], ["O", 0.4357, 0.9191, 0.6714], ["O", 0.8152, 0.0339, 0.778], ["O", 0.5358, 0.0472, 0.5134], ["O", 0.3814, 0.5431, 0.6682], ["O", 0.4807, 0.2359, 0.8568], ["O", 0.8454, 0.9192, 0.708], ["O", 0.745, 0.3834, 0.7292], ["O", 0.5424, 0.7532, 0.7042], ["O", 0.9504, 0.3476, 0.6891], ["O", 0.2131, 0.5042, 0.7325], ["O", 0.1792, 0.3864, 0.6549], ["O", 0.0681, 0.6147, 0.6702], ["Al", 0.3429, 0.1061, 0.601], ["Al", 0.224, 0.4536, 0.7835], ["Sc", 0.1647, 0.1898, 0.541], ["O", 0.1508, 0.6977, 0.8724], ["O", 0.4915, 0.4457, 0.5129], ["O", 0.9387, 0.2444, 0.7615], ["O", 0.9662, 0.5186, 0.5263], ["Al", 0.6938, 0.8045, 0.5589], ["O", 0.7182, 0.8282, 0.926], ["Al", 0.792, 0.7405, 0.8957], ["Sc", 0.4037, 0.3053, 0.9157], ["Sc", 0.1451, 0.4283, 0.5965], ["O", 0.7533, 0.2101, 0.8239], ["O", 0.5573, 0.8485, 0.5659], ["Al", 0.7381, 0.5332, 0.9038], ["O", 0.517, 0.8416, 0.8707], ["O", 0.1326, 0.8468, 0.602], ["O", 0.6033, 0.9788, 0.81], ["O", 0.8149, 0.8819, 0.5721], ["O", 0.3072, 0.3421, 0.8692], ["Sc", 0.7226, 0.6295, 0.6321], ["Sc", 0.9878, 0.6243, 0.5731], ["Al", 0.2472, 0.5897, 0.8686], ["O", 0.1591, 0.1877, 0.8799], ["O", 0.8798, 0.3518, 0.491], ["Sc", 0.7143, 0.8191, 0.6977], ["O", 0.0353, 0.9317, 0.7329], ["O", 0.9213, 0.819, 0.8897], ["O", 0.2542, 0.0467, 0.639], ["Sc", 0.1218, 0.847, 0.9046], ["Sc", 0.0785, 0.2569, 0.6816], ["O", 0.5077, 0.9716, 0.9295], ["O", 0.9224, 0.8833, 0.9722], ["O", 0.7737, 0.6673, 0.6952], ["O", 0.5556, 0.2531, 0.5643], ["Sc", 0.4552, 0.3773, 0.8282], ["Al", 0.9837, 0.451, 0.8278], ["Al", 0.9643, 0.9792, 0.6884], ["O", 0.7355, 0.6047, 0.7757], ["O", 0.7488, 0.2547, 0.9264], ["Al", 0.285, 0.444, 0.688], ["O", 0.8869, 0.3817, 0.9817], ["O", 0.2935, 0.3695, 0.9543], ["O", 0.4101, 0.891, 0.4923], ["O", 0.4879, 0.7574, 0.9391], ["O", 0.3739, 0.3255, 0.696], ["Al", 0.9016, 0.9444, 0.9242], ["O", 0.152, 0.7429, 0.7736], ["O", 0.3606, 0.7982, 0.8299], ["O", 0.2854, 0.2759, 0.5058], ["O", 0.7203, 0.8124, 0.6377]]}, "structure_after_r2scan": {"lattice_angstrom": [[12.272, 0.0, 0.0], [0.0, 12.272, 0.0], [0.0, 0.0, 33.124]], "sites_fractional": [["Ga", 0.022, 0.0275, 0.463], ["Ga", 0.223, 0.2301, 0.4579], ["Ga", 0.9516, 0.475, 0.4735], ["Ga", 0.294, 0.7895, 0.4733], ["Ga", 0.4878, 0.9886, 0.4599], ["Ga", 0.7763, 0.2667, 0.462], ["Ga", 0.5174, 0.5055, 0.4623], ["Ga", 0.7056, 0.7187, 0.4641], ["Sb", 0.1114, 0.3844, 0.4216], ["Sb", 0.3737, 0.1269, 0.4156], ["Sb", 0.1393, 0.8793, 0.4221], ["Sb", 0.3738, 0.6293, 0.4229], ["Sb", 0.6332, 0.3756, 0.4161], ["Sb", 0.8805, 0.1265, 0.4158], ["Sb", 0.6226, 0.8718, 0.416], ["Sb", 0.8677, 0.6236, 0.4225], ["Ga", 0.0031, 0.2544, 0.3708], ["Ga", 0.2511, 0.9987, 0.3701], ["Ga", 0.0041, 0.751, 0.3751], ["Ga", 0.246, 0.5018, 0.3741], ["Ga", 0.5037, 0.2526, 0.3708], ["Ga", 0.752, 0.0007, 0.3712], ["Ga", 0.4949, 0.7471, 0.3711], ["Ga", 0.7527, 0.5032, 0.3704], ["Sb", 0.125, 0.125, 0.3242], ["Sb", 0.375, 0.375, 0.3242], ["Sb", 0.125, 0.625, 0.3242], ["Sb", 0.375, 0.875, 0.3242], ["Sb", 0.625, 0.125, 0.3242], ["Sb", 0.875, 0.375, 0.3242], ["Sb", 0.625, 0.625, 0.3242], ["Sb", 0.875, 0.875, 0.3242], ["Ga", 0.0, 0.0, 0.2779], ["Ga", 0.25, 0.25, 0.2779], ["Ga", 0.0, 0.5, 0.2779], ["Ga", 0.25, 0.75, 0.2779], ["Ga", 0.5, 0.0, 0.2779], ["Ga", 0.75, 0.25, 0.2779], ["Ga", 0.5, 0.5, 0.2779], ["Ga", 0.75, 0.75, 0.2779], ["Sb", 0.125, 0.375, 0.2316], ["Sb", 0.375, 0.125, 0.2316], ["Sb", 0.125, 0.875, 0.2316], ["Sb", 0.375, 0.625, 0.2316], ["Sb", 0.625, 0.375, 0.2316], ["Sb", 0.875, 0.125, 0.2316], ["Sb", 0.625, 0.875, 0.2316], ["Sb", 0.875, 0.625, 0.2316], ["Ga", 0.0, 0.25, 0.1852], ["Ga", 0.25, 0.0, 0.1852], ["Ga", 0.0, 0.75, 0.1852], ["Ga", 0.25, 0.5, 0.1852], ["Ga", 0.5, 0.25, 0.1852], ["Ga", 0.75, 0.0, 0.1852], ["Ga", 0.5, 0.75, 0.1852], ["Ga", 0.75, 0.5, 0.1852], ["Sb", 0.125, 0.125, 0.1389], ["Sb", 0.375, 0.375, 0.1389], ["Sb", 0.125, 0.625, 0.1389], ["Sb", 0.375, 0.875, 0.1389], ["Sb", 0.625, 0.125, 0.1389], ["Sb", 0.875, 0.375, 0.1389], ["Sb", 0.625, 0.625, 0.1389], ["Sb", 0.875, 0.875, 0.1389], ["Ga", 0.9974, 0.0007, 0.0915], ["Ga", 0.2504, 0.2506, 0.0941], ["Ga", 0.9929, 0.5112, 0.0912], ["Ga", 0.2497, 0.7428, 0.0902], ["Ga", 0.5055, 0.997, 0.0904], ["Ga", 0.7596, 0.2419, 0.0934], ["Ga", 0.4969, 0.5017, 0.0913], ["Ga", 0.7481, 0.7505, 0.0886], ["Sb", 0.1235, 0.3783, 0.0498], ["Sb", 0.3804, 0.137, 0.0466], ["Sb", 0.1082, 0.8604, 0.0466], ["Sb", 0.3745, 0.6152, 0.0378], ["Sb", 0.6336, 0.3721, 0.05], ["Sb", 0.8806, 0.1281, 0.0419], ["Sb", 0.6254, 0.8737, 0.0391], ["Sb", 0.8716, 0.6277, 0.0381], ["Ga", 0.9892, 0.2861, 0.0002], ["Ga", 0.2738, 0.9686, 0.0222], ["Ga", 0.9841, 0.7613, 0.9871], ["Ga", 0.2653, 0.4526, 0.9977], ["Ga", 0.5479, 0.2236, 0.0048], ["Ga", 0.7394, 0.0213, 0.9946], ["Ga", 0.461, 0.7807, 0.9951], ["Ga", 0.7672, 0.4649, 0.9989], ["O", 0.6293, 0.6223, 0.8884], ["Al", 0.3513, 0.0208, 0.7652], ["O", 0.0579, 0.71, 0.9428], ["O", 0.1623, 0.5057, 0.9012], ["O", 0.0214, 0.0909, 0.6696], ["O", 0.044, 0.2895, 0.9485], ["O", 0.2566, 0.4688, 0.557], ["Al", 0.826, 0.619, 0.7393], ["O", 0.4582, 0.5809, 0.7478], ["Sc", 0.0201, 0.594, 0.8971], ["Sc", 0.9055, 0.3693, 0.5558], ["O", 0.1129, 0.0345, 0.5648], ["Al", 0.5389, 0.1076, 0.9328], ["Al", 0.07, 0.232, 0.7831], ["O", 0.547, 0.7393, 0.8001], ["Al", 0.4881, 0.882, 0.7159], ["Al", 0.6357, 0.332, 0.5955], ["O", 0.3706, 0.6274, 0.8868], ["Sc", 0.2925, 0.1763, 0.8435], ["Al", 0.595, 0.1651, 0.5268], ["O", 0.3708, 0.0116, 0.5695], ["O", 0.8438, 0.6102, 0.9073], ["Al", 0.6872, 0.7242, 0.8006], ["Al", 0.8761, 0.3672, 0.7405], ["O", 0.9223, 0.5111, 0.7325], ["Al", 0.4888, 0.8623, 0.8168], ["O", 0.1932, 0.8298, 0.6911], ["O", 0.6, 0.3088, 0.6499], ["O", 0.8234, 0.001, 0.8721], ["O", 0.6058, 0.0974, 0.9828], ["O", 0.1375, 0.6101, 0.5952], ["Al", 0.4855, 0.6048, 0.6947], ["O", 0.6781, 0.6676, 0.5712], ["O", 0.6019, 0.3663, 0.8022], ["O", 0.3858, 0.1295, 0.9218], ["O", 0.6914, 0.4646, 0.9489], ["Al", 0.773, 0.122, 0.9006], ["O", 0.5362, 0.6342, 0.6413], ["O", 0.5789, 0.4913, 0.6987], ["O", 0.0871, 0.383, 0.8008], ["Al", 0.8957, 0.8591, 0.7542], ["O", 0.7734, 0.4777, 0.6516], ["O", 0.1237, 0.8797, 0.845], ["O", 0.3307, 0.0824, 0.7185], ["Al", 0.8505, 0.8849, 0.8452], ["Al", 0.3573, 0.0439, 0.6699], ["O", 0.9291, 0.7145, 0.7493], ["Sc", 0.4683, 0.7878, 0.629], ["Sc", 0.3036, 0.233, 0.7478], ["O", 0.7995, 0.0398, 0.9449], ["Al", 0.4612, 0.5197, 0.6189], ["Sc", 0.3682, 0.3531, 0.5488], ["O", 0.2324, 0.7598, 0.5232], ["Sc", 0.9357, 0.4951, 0.6618], ["Al", 0.5043, 0.5596, 0.8801], ["O", 0.6131, 0.9484, 0.722], ["O", 0.7529, 0.7732, 0.8441], ["Sc", 0.5721, 0.5615, 0.5449], ["Sc", 0.4014, 0.6462, 0.7968], ["Sc", 0.1712, 0.733, 0.6443], ["O", 0.2555, 0.556, 0.8167], ["Al", 0.6798, 0.4024, 0.6806], ["Al", 0.8488, 0.8221, 0.6202], ["Al", 0.3883, 0.7691, 0.8957], ["O", 0.0289, 0.9927, 0.9068], ["Al", 0.4576, 0.9405, 0.5403], ["O", 0.9091, 0.1819, 0.893], ["O", 0.4321, 0.9027, 0.764], ["O", 0.9681, 0.9464, 0.5054], ["Al", 0.2513, 0.9034, 0.8268], ["Al", 0.1518, 0.8656, 0.7396], ["O", 0.9363, 0.8607, 0.8057], ["O", 0.6267, 0.1068, 0.8894], ["O", 0.4845, 0.5352, 0.8282], ["Sc", 0.8922, 0.3216, 0.9203], ["O", 0.4117, 0.3828, 0.6137], ["O", 0.1195, 0.1327, 0.4816], ["Al", 0.8613, 0.1477, 0.7976], ["O", 0.2299, 0.9464, 0.7757], ["O", 0.8531, 0.4043, 0.8022], ["O", 0.974, 0.4653, 0.6038], ["O", 0.2715, 0.2314, 0.5809], ["Sc", 0.1473, 0.3401, 0.9046], ["Al", 0.6826, 0.9593, 0.7682], ["O", 0.7399, 0.8227, 0.7663], ["O", 0.5356, 0.2638, 0.9486], ["O", 0.2874, 0.867, 0.9098], ["O", 0.3334, 0.3635, 0.7847], ["O", 0.3528, 0.8795, 0.9932], ["O", 0.9806, 0.7633, 0.5413], ["Al", 0.3671, 0.9917, 0.9056], ["O", 0.1391, 0.256, 0.7328], ["O", 0.7682, 0.3206, 0.578], ["O", 0.9933, 0.1395, 0.8208], ["O", 0.9502, 0.9061, 0.6405], ["O", 0.5976, 0.4722, 0.595], ["O", 0.6109, 0.6154, 0.4855], ["O", 0.8764, 0.6787, 0.6164], ["O", 0.4334, 0.5949, 0.5727], ["O", 0.6994, 0.1852, 0.496], ["Sc", 0.0505, 0.7432, 0.8175], ["Al", 0.4485, 0.2909, 0.6527], ["O", 0.7263, 0.4077, 0.8751], ["Sc", 0.6023, 0.4877, 0.7596], ["Sc", 0.2768, 0.6381, 0.5653], ["Sc", 0.0676, 0.615, 0.7317], ["O", 0.2014, 0.1794, 0.7959], ["Al", 0.7333, 0.3518, 0.825], ["O", 0.3281, 0.0084, 0.853], ["Al", 0.6356, 0.3481, 0.9209], ["Sc", 0.5821, 0.1342, 0.8318], ["O", 0.4072, 0.1356, 0.7893], ["O", 0.4226, 0.1516, 0.6413], ["O", 0.9923, 0.589, 0.8323], ["Al", 0.5742, 0.8487, 0.9171], ["Al", 0.0251, 0.1129, 0.8741], ["Sc", 0.0978, 0.9927, 0.6224], ["O", 0.9813, 0.4124, 0.8801], ["O", 0.5112, 0.4221, 0.8982], ["Al", 0.8766, 0.8535, 0.5266], ["O", 0.3239, 0.7355, 0.6172], ["O", 0.7466, 0.8051, 0.5082], ["Sc", 0.1099, 0.87, 0.5437], ["O", 0.0554, 0.2991, 0.563], ["O", 0.4316, 0.9224, 0.6689], ["O", 0.8008, 0.0309, 0.7782], ["O", 0.5348, 0.0414, 0.5125], ["O", 0.3678, 0.5404, 0.6678], ["O", 0.4705, 0.2301, 0.8566], ["O", 0.8335, 0.9116, 0.7074], ["O", 0.7338, 0.3789, 0.7294], ["O", 0.5221, 0.7515, 0.6997], ["O", 0.9403, 0.345, 0.6893], ["O", 0.2012, 0.4947, 0.7333], ["O", 0.1658, 0.3836, 0.6552], ["O", 0.0609, 0.6185, 0.6745], ["Al", 0.3302, 0.1154, 0.6003], ["Al", 0.2154, 0.447, 0.7843], ["Sc", 0.1533, 0.185, 0.5412], ["O", 0.1405, 0.6947, 0.8712], ["O", 0.4835, 0.4429, 0.5114], ["O", 0.927, 0.2392, 0.7612], ["O", 0.9602, 0.5182, 0.5267], ["Al", 0.6806, 0.8054, 0.5597], ["O", 0.7084, 0.824, 0.9259], ["Al", 0.7837, 0.7384, 0.8955], ["Sc", 0.3948, 0.3006, 0.9163], ["Sc", 0.1387, 0.4212, 0.5955], ["O", 0.7444, 0.2067, 0.8244], ["O", 0.5442, 0.8523, 0.5684], ["Al", 0.728, 0.5306, 0.9031], ["O", 0.5018, 0.8356, 0.871], ["O", 0.1273, 0.8413, 0.6012], ["O", 0.5897, 0.9742, 0.8101], ["O", 0.8047, 0.8778, 0.5729], ["O", 0.2984, 0.3386, 0.8697], ["Sc", 0.712, 0.624, 0.6316], ["Sc", 0.9831, 0.622, 0.5739], ["Al", 0.2369, 0.5868, 0.8683], ["O", 0.1495, 0.1853, 0.8793], ["O", 0.8726, 0.3531, 0.4904], ["Sc", 0.7023, 0.815, 0.6974], ["O", 0.021, 0.9242, 0.7326], ["O", 0.9119, 0.817, 0.8894], ["O", 0.245, 0.0511, 0.6376], ["Sc", 0.1119, 0.8429, 0.9036], ["Sc", 0.067, 0.2514, 0.6812], ["O", 0.4994, 0.9677, 0.9291], ["O", 0.9143, 0.8812, 0.9715], ["O", 0.7568, 0.6611, 0.696], ["O", 0.547, 0.2485, 0.564], ["Sc", 0.4454, 0.373, 0.8291], ["Al", 0.9739, 0.447, 0.8274], ["Al", 0.9528, 0.9727, 0.6881], ["O", 0.7208, 0.5992, 0.7766], ["O", 0.7408, 0.2519, 0.926], ["Al", 0.2723, 0.4403, 0.6879], ["O", 0.8797, 0.3797, 0.9816], ["O", 0.2845, 0.3674, 0.9544], ["O", 0.4051, 0.8876, 0.492], ["O", 0.4798, 0.7536, 0.9403], ["O", 0.3626, 0.3235, 0.6957], ["Al", 0.894, 0.9427, 0.9235], ["O", 0.1393, 0.7392, 0.7671], ["O", 0.3482, 0.7957, 0.8265], ["O", 0.2802, 0.2671, 0.5065], ["O", 0.7094, 0.8061, 0.6376]]}, "definitions": "The barrier for holes is the channel's valence edge less the insulator's, and that for electrons is the insulator's conduction edge less the channel's. By our own rule, the glass's valence edge passes over one filled level for every 20 anions, which in oxides usually puts it 0.2 to 0.7 eV under the highest, and with nitrogen can put it further. Its conduction edge passes over up to as many empty levels that are spread over fewer than ten atoms.", "run_times": ["r²SCAN and HSE06 on the channel's crystal in our DFT code (8 atoms): 64 s on 16 vCPUs (AMD EPYC).", "melt, quench and vibrations of the glass with PET-MAD, 6 runs (120 atoms): 1,468 to 2,858 s each on 4 vCPUs (AMD EPYC, Intel Xeon).", "r²SCAN relaxation of the glass in our DFT code, 6 runs (120 atoms): 139 to 681 s each on 16 vCPUs (AMD EPYC).", "levels of the glass in our DFT code, once with HSE06 and twice with dielectric-dependent PBE0, 6 runs (120 atoms): 236 to 462 s each on 16 vCPUs (AMD EPYC, Intel Xeon).", "melt and quench of the insulator on the channel with PET-MAD, 10 runs (275 atoms): 734 to 2,001 s each on 16 vCPUs (AMD EPYC, Intel Xeon).", "r²SCAN relaxation of the stack in our DFT code, 10 runs (275 atoms): 296 to 465 s each on 16 vCPUs (AMD EPYC, Intel Xeon)."]}